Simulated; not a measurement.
{"formula": "Zr3NiIrPdAl3", "space_group": "P-6", "property": "Mössbauer parameters", "of": {"nucleus": "193Ir"}, "method": {"name": "r²SCAN", "program": "dft", "known_error": "These runs use's own PAW data, which differ from the ground state's."}, "notes": ["Spin–orbit coupling is left out, which can move the gradients at and beside Ir. In our tests it moved some heavy elements' by next to nothing, and Bi's in Bi₂Se₃ by over half."], "values": {"sites": {"Ir": {"isomer_shift_mm_per_s": 2.05, "quadrupole_splitting_mm_per_s": 7.5, "Vzz_1e21_V_per_m2": 48.6, "asymmetry": 0, "Vzz_axis": "along c"}}}, "structure": {"cell": {"a": 7.154, "c": 3.444}, "sites": [["Zr", "3j", 0.0084, 0.4043, 0], ["Ni", "1a", 0, 0, 0], ["Ir", "1d", "1/3", "2/3", 0.5], ["Pd", "1f", "2/3", "1/3", 0.5], ["Al", "3k", 0.2468, 0.2444, 0.5]], "relaxed_in": "r²SCAN", "starting_structure": "a calculated one from the Open Quantum Materials Database"}, "ground_state": {"method": "r²SCAN", "program": "dft", "energy_above_hull_meV_per_atom": 0, "magnetic_order": "none"}, "notes_on_the_results": {"notes": ["The parameters are for atoms at rest. Velocities are for the γ ray of 73 keV. The splitting has the sign of eQVzz, for the ground level's tabulated quadrupole moment Q of +751 mb (Stone, IAEA, INDC(NDS)-0833, 2021).", "By Löwdin's projections in the DFT code, Ir's d orbitals hold 7.98 electrons, and dxy + dx²−y² − (dxz + dyz)/2 − dz² is +0.01, with z along the axis of Vzz. These counts move charge from anions to cations, so they compare only between sites with like neighbours, and to about 0.03 electron. A positive imbalance makes Vzz more positive, but uneven p orbitals, which aren't counted, often outweigh it.", "The isomer shift is against Ir metal, from the density at the nucleus by a straight line that is fitted to the measured shifts of 7 sites. So few sites make the known error itself unsure, and five of them are complex ions, which we calculated in salts of our own choice."]}, "run_times": {"this_property": ["r²SCAN single point with electric field gradients (9 atoms, 3,456 k-points): 69 s on 4 vCPUs (Intel Xeon).", "r²SCAN single point with electric field gradients on a coarser k-mesh as a check (9 atoms, 1,539 k-points): 44 s on 4 vCPUs (Intel Xeon).", "r²SCAN single point (9 atoms, 686 k-points): 37 s on 4 vCPUs (AMD EPYC).", "Together these used 10 vCPU-minutes."]}}